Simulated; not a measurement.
{"material": "amorphous As₃₉Ge₈Te₅₃", "nominal_atomic_percent": {"As": 39.0, "Ge": 8.0, "Te": 53.0}, "how_its_cells_were_made": "A learned potential (a NEP) cooled 6 melts of about 100 atoms (starting temperature 1200 K) at 0.7 K/ps, under 0.3 GPa, and another, PET-MAD, annealed them. VASP, in r²SCAN+rVV10 without spin, then relaxed each glass's atoms and volume at 0 K. The melts were cooled under a load, which was chosen to bring six trial glasses near their measured densities. So fast a quench leaves more disorder than a real glass has, and the composition may really crystallise or unmix.", "cell": "Number 6 of 6. One cell's values scatter about the glass's.", "atoms_in_the_cell": {"As": 40, "Ge": 8, "Te": 54}, "structure": {"method": "A learned potential's quench, last relaxed in r²SCAN+rVV10 by our DFT code.", "cubic_cell_side_angstrom": 14.734, "positions_angstrom": {"As": [[13.99, 0.1, 11.11], [4.97, 4.41, 13.6], [0.85, 3.28, 11.0], [0.63, 14.44, 5.26], [10.35, 1.6, 4.07], [12.02, 3.17, 11.27], [1.35, 10.53, 0.52], [7.09, 1.68, 10.77], [3.99, 13.97, 6.34], [9.59, 11.37, 11.26], [1.0, 1.26, 12.5], [4.04, 9.88, 3.91], [5.8, 0.75, 8.86], [6.3, 5.81, 3.15], [3.35, 4.91, 5.38], [14.29, 4.32, 6.95], [9.56, 0.2, 5.98], [9.08, 2.18, 9.39], [2.43, 12.08, 5.97], [9.41, 8.13, 2.84], [6.71, 14.02, 0.84], [7.35, 14.4, 4.91], [3.18, 10.4, 12.42], [0.54, 8.35, 14.42], [12.71, 8.89, 11.29], [2.0, 12.62, 12.4], [5.37, 7.59, 9.53], [13.45, 4.22, 13.03], [6.26, 4.01, 10.99], [13.99, 2.03, 14.15], [13.73, 2.19, 9.75], [7.28, 4.89, 14.49], [12.35, 9.23, 7.7], [2.9, 12.05, 3.5], [2.15, 0.85, 6.85], [13.24, 14.3, 6.56], [4.54, 13.88, 3.89], [1.18, 8.94, 12.09], [4.13, 10.26, 6.34], [2.94, 0.85, 3.08]], "Ge": [[12.5, 1.56, 5.29], [4.5, 6.84, 13.22], [7.36, 13.52, 8.94], [12.55, 12.41, 5.11], [11.73, 6.25, 4.49], [3.29, 13.52, 14.37], [6.35, 7.95, 1.85], [4.55, 1.88, 1.57]], "Te": [[3.96, 8.12, 0.72], [3.8, 4.4, 1.32], [8.88, 5.56, 3.48], [12.16, 0.35, 13.03], [1.44, 14.37, 1.26], [12.01, 8.22, 2.63], [11.46, 4.98, 14.61], [10.49, 8.31, 6.07], [7.99, 2.32, 6.96], [8.87, 6.59, 7.65], [6.62, 9.92, 3.58], [11.75, 3.56, 6.84], [13.97, 10.35, 5.94], [6.98, 12.29, 6.59], [0.18, 10.26, 2.85], [4.65, 0.98, 13.82], [7.4, 8.86, 8.37], [5.27, 6.79, 5.38], [8.53, 4.73, 12.16], [5.21, 11.9, 0.43], [2.7, 5.49, 8.01], [6.89, 2.3, 2.75], [2.47, 6.72, 11.58], [14.19, 5.95, 9.05], [11.26, 11.53, 8.36], [1.74, 13.97, 8.93], [1.35, 4.32, 14.6], [9.69, 11.62, 13.86], [4.73, 2.77, 5.42], [13.14, 11.39, 10.63], [9.81, 14.42, 9.49], [11.62, 5.45, 9.99], [0.19, 5.33, 2.38], [10.05, 8.76, 11.22], [3.75, 10.38, 9.82], [6.95, 11.67, 10.75], [12.71, 8.81, 13.92], [14.3, 6.38, 5.23], [8.47, 8.19, 0.37], [8.58, 14.12, 13.71], [3.95, 14.51, 10.56], [8.22, 2.5, 0.29], [10.66, 14.54, 2.19], [12.99, 12.43, 2.53], [3.07, 3.12, 9.55], [14.55, 12.06, 13.78], [12.58, 3.86, 2.1], [8.37, 12.88, 2.8], [6.37, 5.06, 8.64], [2.26, 8.44, 6.61], [1.18, 9.84, 8.75], [0.05, 2.0, 4.05], [10.08, 11.91, 5.58], [6.42, 8.02, 11.92]]}}, "density": {"method": "The volume that VASP's r²SCAN+rVV10 gave after the learned potential's quench.", "known_error": "It was about 4% under the measured density in 32 chalcogenide glasses and films.", "g_per_cm3": 5.43}, "thermal_conductivity": {"method": "Calculated by the harmonic theory of Allen and Feldman, in r²SCAN+rVV10 without spin, by our plane-wave PAW DFT code. That relaxed the cell's atoms again at its volume, to 0.003 eV/Å, and found its force constants by perturbation theory, at 300 eV and Γ. They were interpolated to 4×4×4 wavevectors, with the long-ranged forces of the Born charges. A mode's diffusivity sums its couplings to the others by the heat flux, and we gave that sum's delta function a Gaussian's standard deviation of 0.31 meV, which is four spacings of the lower half of the modes. The modes have Bose–Einstein statistics, and the structure is frozen at every temperature. Anharmonicity, the long free paths of sound waves, any electrons' heat and a film's interfaces are left out.", "known_error": "It usually reads low, and it failed its check on changes. For about 35 chalcogenide glasses and films at room temperature, it gave a median of about 0.75 of the measured value, and 0.6 to 1.15 for eight in ten. Most bulk selenides read about 0.7, as did Ge₂Sb₂Te₅, the best-measured film, while one laboratory's films and two Te-rich glasses mostly read high. It followed the changes among bulk Ge–Ga–Se glasses, but among like tellurides it did worse than assuming none. Other temperatures are unchecked, and many such glasses soften or crystallise below 600 K.", "at_300_k_w_per_m_k": 0.143, "along_x_y_and_z_at_300_k_w_per_m_k": [0.146, 0.137, 0.147], "by_temperature_w_per_m_k": {"100 K": 0.134, "150 K": 0.139, "200 K": 0.142, "250 K": 0.143, "300 K": 0.143, "400 K": 0.144, "500 K": 0.144, "600 K": 0.144}, "notes_on_the_results": {"cautions": ["It had an imaginary mode of 5.0 cm⁻¹ at Γ, and was pushed along that and relaxed again."]}}, "dielectric_response": {"method": "Perturbation theory in r²SCAN+rVV10 by our DFT code, on one shifted k-point, with the ions' part from the harmonic modes at Γ. One soft mode can dominate that part in a cell.", "known_error": "These weren't checked against measurements, and defect levels in a quenched cell's gap can inflate them. In 99 chalcogenide cells the electronic constant was a median 6% above that of a method in VASP, and the static one 9%. In this cell, the program warned that the k-points may be too few for this response.", "electronic_dielectric_constant": 19.8, "static_dielectric_constant": 37.6, "mean_born_charges_e": {"As": 0.74, "Ge": 2.16, "Te": -0.87}}, "run_times": ["r²SCAN+rVV10 relaxation, perturbation theory with a field and Allen–Feldman sums in our DFT code (102 atoms): 5,431 s on 16 vCPUs (AMD EPYC)."]}